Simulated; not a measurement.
{"formula": "Gd2NBr3", "space_group": "P-1", "property": "band gap and magnetic moments under pressure", "method": {"name": "r²SCAN+rVV10, from cells of slightly less and more volume with the shape and atoms relaxed, at 0 K", "program": "dft", "known_error": "In our tests of r²SCAN on nine mostly stiff crystals without moments, the gap's dE/d ln V was on average 1.0 eV from the measured one and its dE/dP 7 meV per GPa, though a soft crystal's error per GPa can be many times that, and those tests say nothing of a magnet's slopes."}, "notes": ["The remaining notes are on the crystal's structure and ground state.", "The gap of a halide in r²SCAN+rVV10 is typically 25 to 35% too narrow, by our tests.", "r²SCAN+rVV10 can choose the wrong magnetic order, or give one to a crystal that really has none."], "caution": "Some of these results are doubtful; see the notes after them.", "structure": {"cell": {"a": 8.231, "b": 8.338, "c": 10.264, "alpha": 107.25, "beta": 103.84, "gamma": 99.24}, "sites": [["Gd", "2i", 0.0725, 0.4182, 0.3566], ["Gd", "2i", 0.2002, 0.2571, 0.6742], ["Gd", "2i", 0.3443, 0.5789, 0.0596], ["Gd", "2i", 0.4073, 0.6601, 0.7291], ["N", "2i", 0.1529, 0.4773, 0.5934], ["N", "2i", 0.4023, 0.4721, 0.8521], ["Br", "2i", 0.035, 0.6394, 0.1731], ["Br", "2i", 0.0731, 0.0698, 0.3629], ["Br", "2i", 0.2237, 0.8167, 0.9113], ["Br", "2i", 0.2255, 0.2558, 0.1122], ["Br", "2i", 0.4291, 0.656, 0.4364], ["Br", "2i", 0.4546, 0.0547, 0.7418]], "relaxed_in": "r²SCAN+rVV10", "starting_structure": "a measured one from the Crystallography Open Database"}, "values": {"gap_slope_with_pressure_meV_per_GPa": -19.2, "gap_slope_with_log_volume_eV": 0.67, "least_direct_gap_slope_with_log_volume_eV": 0.52, "log_moment_slope_with_log_volume": 0.01, "hydrostatic_bulk_modulus_GPa": 34.7}, "ground_state": {"method": "r²SCAN+rVV10", "program": "dft", "energy_above_hull_meV_per_atom": 0, "band_gap_eV": 3.25, "magnetic_order": "ferrimagnetic", "kind_of_order_is_decided_in_this_method": false}, "notes_on_the_results": {"notes": ["With 2% less and more volume (steps of 0.02 in ln V), and the shape and atoms relaxed, in the same magnetic order, the pressure changes by +0.75 and −0.64 GPa, which is a bulk modulus of 34.7 GPa. Each 1% of volume changes a by 0.40%, b by 0.26% and c by 0.22%, and the angles too.", "The r²SCAN+rVV10 gap changes by −13 meV when squeezed and by +14 meV when stretched, so dE/d ln V is 0.67 eV and dE/dP is −19.2 meV per GPa.", "The least direct gap changes by −9 meV when squeezed and by +12 meV when stretched, so its dE/d ln V is 0.52 eV and its dE/dP is −15.1 meV per GPa.", "The integral of the spin density's size, which is 2.37 μB per atom, changes by −0.02% when squeezed and by +0.02% when stretched, so d ln m/d ln V is 0.01.", "A slope of under 1 eV in the volume is within the method's error, so even its sign is unsure.", "The remaining notes are on the crystal's structure and ground state.", "The magnetic order is undecided, since the lowest states are too close to rank with confidence. Its opposed Gd moments are equal, as in an antiferromagnet, and it counts as ferrimagnetic only because no symmetry relates their sites."]}, "run_times": {"this_property": ["r²SCAN+rVV10 relaxation in a fixed cell, 11 runs (24 atoms, 80 k-points, spin-polarised): from 2.2 min (3 steps) to 3.6 min (5 steps) on 16 vCPUs (AMD EPYC), summing to 32 min.", "r²SCAN+rVV10 single point with band energies, 3 runs (24 atoms, 80 k-points, spin-polarised): from 71 s (bands at 59 k-points) to 1.8 min (bands at 83 k-points) on 16 vCPUs (AMD EPYC), summing to 4.3 min.", "Together these used 9.7 vCPU-hours."]}}